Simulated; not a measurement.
{"formula": "Ba(ClO3)2·H2O", "space_group": "C2/c", "property": "refractive index and optical absorption", "method": {"name": "r²SCAN by independent particles, moved to HSE06's gap, without excitons, local fields, phonons or spin–orbit coupling", "program": "dft", "known_error": "In our tests on 54 crystals with direct gaps over 1.2 eV, it missed the refractive index measured below the gap by 3% on average, while Abbe numbers were about a quarter too high, and absorption near the edge was often only half the measured."}, "notes": ["Local fields, which are strong in a molecule or a molecular ion, would lower the index most along its bonds, and can halve the birefringence.", "The onsets share the error of HSE06's gap. In our tests on 19 crystals other than halides to which it gave over 6 eV, HSE06 missed the measured gap, mostly an edge of absorption, by 0.65 eV on average, and was usually too narrow.", "Coordinates of k are in the reciprocal axes of the conventional cell.", "The remaining notes are on the crystal's structure and ground state.", "The gap in r²SCAN is typically 20 to 30% too narrow, by our tests."], "structure": {"cell": {"a": 12.572, "b": 7.858, "c": 8.922, "beta": 131.6}, "sites": [["Ba", "4e", 0, 0.1441, 0.25], ["H", "8f", 0.0419, 0.2715, 0.8651], ["Cl", "8f", 0.1953, 0.4755, 0.6928], ["O", "4e", 0, 0.8008, 0.25], ["O", "8f", 0.1153, 0.3605, 0.1191], ["O", "8f", 0.1523, 0.0174, 0.6364], ["O", "8f", 0.191, 0.4106, 0.5306]], "relaxed_in": "r²SCAN", "starting_structure": "a measured one from the Crystallography Open Database"}, "values": {"refractive_index_at_long_wavelengths": 1.65, "electronic_permittivity": 2.71, "refractive_index_at_589_nm": 1.66, "refractive_index_at_589_nm_by_polarisation": {"at 19° from a": 1.62, "along b": 1.64, "at 61° from c": 1.72}, "birefringence_at_long_wavelengths": 0.099, "birefringence_at_589_nm": 0.104, "abbe_number": 59, "onset_of_direct_absorption_at_1_per_μm_eV": 7.15, "onset_above_band_gap_eV": 0.05, "onset_of_direct_absorption_at_10_per_μm_eV": 7.28, "direct_absorption_at_589_nm_per_μm": 0, "efficiency_of_an_ideal_solar_cell_0.5_μm_thick_by_direct_absorption_percent": 0.0}, "measured": ["Measured: refractive index 1.577 (monoclinic).", "Measured: refractive index 1.577 (monoclinic, single value).", "Measured: refractive index 1.577 (monoclinic, anisotropic crystal)."], "ground_state": {"method": "r²SCAN", "program": "dft", "energy_above_hull_meV_per_atom": 97, "magnetic_order": "none"}, "notes_on_the_results": {"notes": ["Every transition is moved up by 1.30 eV, which makes the least direct gap 7.13 eV, as in HSE06. The band gap in HSE06 is 7.10 eV, and without phonons nothing is absorbed between the two.", "The transition across r²SCAN's least direct gap, at a point near k = (0.89, 0, −0.23), is weak: its Kane energy 2|p|²/m is 0.29 eV, as a mean over polarisations. That is summed over the 2 transitions within about 0.03 eV of the lowest. The first transition at that point whose mean Kane energy is 1 eV or more lies 0.59 eV higher.", "The polarisations' onsets lie close together: their spread, from where one reaches 1 per μm to where all do, is 0.08 eV.", "Up to 14 eV, the mean ε₂, smoothed, has peaks of 3.1 at 8.2 eV and 4.0 at 10.7 eV."]}, "run_times": {"this_property": ["HSE06 single point with band energies (24 atoms, 16 k-points, bands at 6 k-points): 29 s on 16 vCPUs (AMD EPYC).", "r²SCAN single point with independent-particle optics, 2 runs (24 atoms, 60 k-points): 28 s (1 k-point for the optics, 59 empty bands) and 7.5 min (86 empty bands) on 4 vCPUs (AMD EPYC).", "Together these used 40 vCPU-minutes."]}}